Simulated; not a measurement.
{"material": "amorphous C₄₀Si₃₉H₂₁ at 2.234 g/cm³", "family": "covalent amorphous films", "design": {"base": "C", "second": "Si", "second_percent": 39, "third": "H", "third_percent": 21, "fourth": null, "fourth_percent": 0, "packing": 92}, "nominal_atomic_percent": {"C": 40.0, "H": 21.0, "Si": 39.0}, "method": "One cell of this glass, which learned potentials quenched from the melt and DFT then relaxed. One cell's values scatter about the glass's. Springs hindered gas molecules from forming while it was hot, and where there is Si they also hinder any O from bonding to C or H. The density is an input. So fast a quench leaves far more dangling bonds than a real film has, and the composition may really crystallise or unmix. VASP then calculated the cells in r²SCAN+rVV10 at one k-point, without spin. A cell counts as relaxed if no force is over 0.15 eV/Å. A learned potential proposes how the ions follow a strain or a field, and directions in which it slides are pinned. That can leave one cell's modulus a fifth too high. The moduli are Voigt's averages, an upper bound. Neighbours are counted within 0.4 Å of the sum of their covalent radii but not across four-membered rings, and their means are over the atoms other than hydrogen. The mean bond length averages each kind of bond's median, and leaves out bonds to hydrogen. The formation energy is from the elements' crystals and molecules, whose runs had their own cutoff and k-meshes, with no correction. The electrons' responses are plain r²SCAN's. The spectrum is of independent electrons on a finer mesh, with the empty bands raised by HSE06's shift. The index is at 633 nm, from ε∞ in a finite field, with that spectrum's dispersion. A defect's absorption can pull a cell's index below √ε∞.", "check_against_measurements": {"summary": "Against measurements on deposited films, at their measured densities, this method's mean error, and its root-mean-square error in a change, were: Young's modulus 15% high and 31% (9 cases, and 4 with no value); index 31% high and 76% (10 cases, and 7 with no value); dielectric constant κ 4% low and 23% (13 cases, and 1 with no value). Over amorphous materials of all sorts, they were 1% high and 2% for 50 bond lengths, and 1% high and 13% for 53 coordination numbers. The index did no better than predicting no change. No formation energy or thermal conductivity was compared.", "properties": {"Young's modulus": {"bar": "missed, with an error in a change of 31%, against a bar of 22% and 143% for predicting no change", "least_change_taken_as_resolved": "37%"}, "dielectric constant κ": {"bar": "missed, with an error in a change of 23%, against a bar of 15% and 40% for predicting no change", "least_change_taken_as_resolved": "27%"}, "mean bond length": {"bar": "missed, with an error in a change of 2.7% among films, against a bar of 2% and 22% for predicting no change", "least_change_taken_as_resolved": "4%"}, "mean coordination number": {"bar": "missed, with an error in a change of 13% (15% among films), against a bar of 10% and 69% for predicting no change", "least_change_taken_as_resolved": "17%"}}, "failed": {"refractive index": "an error in a change of 76%, against a bar of 3.5% and 18% for predicting no change"}}, "atoms_in_the_cell": {"C": 45, "H": 24, "Si": 44}, "density_g_per_cm3": 2.234, "youngs_modulus_gpa": 173.891, "mean_coordination": 3.978, "mean_bond_length_angstrom": 1.926, "formation_energy_ev_per_atom": 0.066, "pressure_gpa": -7.999, "bulk_modulus_gpa": 78.123, "shear_modulus_gpa": 77.01, "failures": [], "structure_from_the_learned_potential": {"cubic_cell_side_angstrom": 11.02, "positions_angstrom": {"C": [[0.067, 10.068, 7.757], [6.338, 9.907, 3.984], [0.95, 4.468, 4.728], [2.117, 4.346, 10.192], [6.49, 7.309, 2.589], [2.26, 10.691, 0.44], [6.248, 2.067, 4.014], [7.438, 5.349, 0.428], [10.315, 6.453, 9.066], [8.826, 3.372, 5.788], [9.48, 1.308, 8.493], [4.208, 3.787, 5.78], [8.63, 0.86, 4.167], [2.196, 9.462, 5.156], [10.276, 3.631, 10.783], [3.775, 8.619, 2.422], [5.344, 4.004, 9.426], [3.873, 2.344, 0.246], [1.414, 2.413, 1.868], [1.8, 1.656, 5.098], [4.251, 5.615, 1.083], [3.677, 0.53, 3.009], [6.58, 2.118, 7.16], [0.046, 8.329, 0.347], [8.322, 4.338, 8.61], [5.508, 10.149, 1.039], [8.851, 9.21, 10.076], [9.991, 9.65, 4.983], [8.759, 3.522, 2.59], [1.158, 5.381, 1.858], [0.35, 4.031, 7.727], [4.456, 0.46, 5.939], [6.293, 4.896, 3.611], [0.881, 7.667, 3.253], [0.564, 10.877, 3.148], [3.52, 6.344, 4.094], [9.311, 6.163, 3.775], [0.391, 1.593, 5.825], [10.263, 0.535, 0.559], [4.152, 1.254, 8.809], [3.465, 2.4, 7.935], [1.149, 1.574, 9.295], [8.705, 6.323, 0.748], [3.505, 3.535, 3.153], [9.099, 9.114, 2.386]], "H": [[9.855, 6.757, 8.12], [5.92, 7.066, 5.44], [0.766, 9.687, 8.505], [2.561, 5.861, 6.69], [7.756, 9.234, 10.118], [6.643, 6.372, 9.072], [8.221, 4.973, 7.719], [6.551, 1.552, 10.364], [0.345, 6.741, 8.967], [8.321, 9.945, 7.456], [6.13, 10.428, 7.961], [9.307, 6.771, 4.695], [2.166, 8.624, 9.496], [7.528, 1.218, 1.618], [5.623, 9.678, 0.064], [0.731, 5.023, 7.451], [0.409, 7.692, 6.4], [4.59, 8.778, 6.381], [1.825, 5.375, 9.934], [3.053, 9.94, 7.732], [9.548, 1.038, 1.227], [6.126, 0.024, 1.068], [4.307, 8.047, 10.778], [6.112, 9.292, 4.865]], "Si": [[8.428, 7.273, 2.398], [10.436, 1.761, 10.125], [1.807, 3.199, 8.688], [0.204, 5.82, 3.521], [3.102, 5.234, 2.534], [5.548, 6.501, 4.118], [3.351, 2.027, 6.108], [8.289, 10.066, 3.917], [8.273, 4.558, 3.998], [3.63, 7.458, 0.942], [3.32, 2.156, 1.979], [10.106, 4.588, 9.111], [1.066, 7.21, 1.458], [2.149, 0.061, 4.113], [6.108, 5.65, 1.759], [1.668, 9.013, 10.833], [10.764, 9.167, 3.353], [1.723, 3.03, 3.733], [5.251, 0.478, 4.207], [8.269, 2.704, 7.716], [7.569, 2.011, 5.372], [9.318, 10.292, 8.486], [5.452, 0.651, 7.52], [2.634, 8.048, 3.849], [5.002, 3.452, 7.53], [6.908, 5.03, 9.677], [2.783, 1.007, 10.153], [5.132, 3.558, 4.138], [0.948, 3.898, 0.692], [0.827, 0.671, 1.53], [10.385, 0.474, 4.583], [0.331, 9.152, 6.123], [9.713, 9.723, 0.66], [3.72, 10.314, 1.626], [5.246, 2.183, 10.05], [3.893, 4.25, 10.731], [9.627, 7.447, 10.472], [2.831, 5.128, 5.424], [3.567, 9.854, 6.344], [0.198, 0.925, 7.689], [8.952, 4.348, 1.002], [5.692, 8.949, 2.493], [7.836, 1.981, 2.854], [10.76, 3.416, 5.962]]}}, "structure_relaxed_by_dft": {"cubic_cell_side_angstrom": 11.02, "positions_angstrom": {"C": [[0.075, 10.063, 7.756], [6.328, 9.9, 3.992], [0.967, 4.462, 4.731], [2.114, 4.348, 10.182], [6.496, 7.304, 2.601], [2.249, 10.694, 0.439], [6.233, 2.058, 4.003], [7.429, 5.332, 0.429], [10.338, 6.455, 9.074], [8.81, 3.391, 5.787], [9.484, 1.321, 8.465], [4.213, 3.786, 5.797], [8.614, 0.858, 4.192], [2.183, 9.46, 5.159], [10.275, 3.626, 10.792], [3.774, 8.612, 2.421], [5.352, 3.996, 9.423], [3.88, 2.347, 0.244], [1.429, 2.414, 1.866], [1.809, 1.653, 5.092], [4.257, 5.613, 1.08], [3.68, 0.526, 3.012], [6.575, 2.138, 7.148], [0.03, 8.349, 0.357], [8.331, 4.354, 8.622], [5.511, 10.152, 1.03], [8.837, 9.21, 10.067], [9.981, 9.65, 4.981], [8.768, 3.506, 2.605], [1.18, 5.388, 1.851], [0.357, 4.038, 7.716], [4.461, 0.456, 5.944], [6.311, 4.889, 3.625], [0.869, 7.664, 3.257], [0.555, 10.879, 3.148], [3.521, 6.34, 4.093], [9.318, 6.164, 3.787], [0.39, 1.594, 5.826], [10.26, 0.532, 0.549], [4.178, 1.24, 8.807], [3.472, 2.392, 7.954], [1.15, 1.571, 9.293], [8.723, 6.315, 0.765], [3.52, 3.541, 3.16], [9.083, 9.119, 2.402]], "H": [[9.861, 6.727, 8.12], [5.901, 7.054, 5.464], [0.781, 9.682, 8.5], [2.561, 5.87, 6.689], [7.738, 9.228, 10.075], [6.639, 6.383, 9.057], [8.245, 5.004, 7.737], [6.594, 1.557, 10.37], [0.366, 6.76, 8.965], [8.325, 9.939, 7.443], [6.162, 10.428, 7.966], [9.333, 6.763, 4.719], [2.16, 8.631, 9.485], [7.551, 1.182, 1.622], [5.633, 9.683, 0.05], [0.732, 5.039, 7.452], [0.413, 7.673, 6.377], [4.564, 8.777, 6.421], [1.81, 5.375, 9.92], [3.005, 9.983, 7.741], [9.555, 1.048, 1.225], [6.126, 0.032, 1.073], [4.239, 8.076, 10.748], [6.077, 9.267, 4.859]], "Si": [[8.438, 7.268, 2.424], [10.427, 1.764, 10.112], [1.806, 3.202, 8.682], [0.214, 5.815, 3.526], [3.119, 5.231, 2.535], [5.545, 6.497, 4.13], [3.356, 2.015, 6.117], [8.282, 10.055, 3.951], [8.274, 4.561, 4.012], [3.615, 7.445, 0.926], [3.334, 2.156, 1.981], [10.121, 4.588, 9.121], [1.056, 7.228, 1.465], [2.147, 0.058, 4.107], [6.114, 5.649, 1.767], [1.634, 9.042, 10.809], [10.752, 9.173, 3.346], [1.743, 3.024, 3.731], [5.249, 0.469, 4.208], [8.273, 2.736, 7.692], [7.551, 2.007, 5.365], [9.316, 10.302, 8.483], [5.468, 0.645, 7.519], [2.628, 8.044, 3.855], [5.009, 3.439, 7.535], [6.914, 5.04, 9.671], [2.794, 1.018, 10.149], [5.135, 3.56, 4.152], [0.961, 3.892, 0.685], [0.821, 0.673, 1.525], [10.382, 0.479, 4.583], [0.336, 9.145, 6.123], [9.674, 9.731, 0.671], [3.723, 10.314, 1.623], [5.274, 2.18, 10.059], [3.888, 4.251, 10.715], [9.614, 7.452, 10.461], [2.828, 5.117, 5.427], [3.547, 9.864, 6.358], [0.214, 0.926, 7.689], [8.947, 4.352, 1.008], [5.697, 8.944, 2.492], [7.822, 1.976, 2.854], [10.761, 3.419, 5.96]]}}, "run_times": ["melt and quenches on learned NEPs in LAMMPS, and an anneal on PET-MAD-S 1.6, 6 runs (113 to 115 atoms): 4,940 to 6,795 s each on 4 vCPUs (AMD EPYC).", "r²SCAN+rVV10 relaxation in VASP, 6 runs (113 to 115 atoms): 400 to 2,580 s each on 16 vCPUs (AMD EPYC, Intel Xeon).", "r²SCAN response to a field in VASP (115 atoms): 2,000 s on 16 vCPUs (AMD EPYC).", "r²SCAN+rVV10 force constants in VASP (115 atoms): 650 s on 16 vCPUs (Intel Xeon).", "r²SCAN+rVV10 elastic constants in VASP, 6 runs (113 to 115 atoms): 680 to 1,559 s each on 16 vCPUs (AMD EPYC, Intel Xeon).", "HSE06 levels in VASP, 4 runs (114 to 115 atoms): 141 to 842 s each on 16 vCPUs (AMD EPYC, Intel Xeon).", "r²SCAN optical spectrum in VASP, 4 runs (114 to 115 atoms): 452 to 1,406 s each on 16 vCPUs (AMD EPYC).", "r²SCAN response to a field in VASP, with no result, 3 runs: 54 to 273 s each on 16 vCPUs (AMD EPYC, Intel Xeon)."]}